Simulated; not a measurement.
{"material": "amorphous SiO₂/largely crystalline HfO₂ with an oxide layer of 75% Sn and 25% Mo", "family": "dipole layers between amorphous silica and largely crystalline hafnia", "design": {"dopant": "Sn", "codopant": "Mo", "share": 25}, "added_cations_1e14_per_cm2": {"Mo": 1.81, "Sn": 5.44}, "method": "Learned potentials made this structure. NEP89 quenched the two films, and PET-MAD relaxed them, and then, with every mass set to 25 u, melted the middle of the stack at 5000 K, held it at 3200 K for 4.5 ps, cooled it to 1400 K in 9 ps and then to 100 K, and relaxed it. r²SCAN at 500 eV (PAW, Γ point, dipole correction) then relaxed it for up to 12 steps, towards 0.12 eV/Å. Atoms tagged 0 stayed where the potentials put them, and those tagged 2 moved as one body. The undoped stacks' and crystalline oxides' values were calculated beforehand in the DFT code, with the same PAW files. A threshold shift is the vacuum step of a blank, which is the same stack with a layer of HfO₂, less this stack's.", "check_against_measurements": "This method missed its check: for six elements, differences between mean shifts were 0.32 V off, where 0.25 was allowed and predicting no change gives 0.44. That supports a large change's direction, and not its size. The other quantities are unchecked. No measured shift was compared for Mo. No measured shift was compared for Sn.", "limits": "There is no silicon channel, gate metal or fixed charge, and the layer was put at the interface by hand. The potentials have no explicit long-range electrostatics. PET-MAD's energies favour large dipoles more than r²SCAN's do, so it probably exaggerates differences between layers. The slab's free faces can set its gap. The melt's height is fixed by an assumed volume for each oxide, which the added thickness mostly repeats.", "note": "This is one small glass. Its step scatters from glass to glass by 0.6 to 1.2 V, depending on the layer, so only the mean of many is a prediction. A state's shares are as the DFT code divides it among the atoms, and another division would give other shares.", "zero_of_the_shifts": "The blank only adds HfO₂ to HfO₂, which should shift nothing, yet its vacuum step lies 0.26 ± 0.05 V from that of the stack with no layer, for an unknown cause. So the zero of these shifts is unsure by about that much, and those from the blank were mostly more negative than the measured ones. This layer's mean shift is negative from the blank and positive from the stack with no layer, so the calculation doesn't show which way it moves a threshold.", "threshold_shift_of_all_cells_V": {"mean": -0.128, "standard_error": 0.074, "cells": 120, "mean_from_the_stack_with_no_layer": 0.146}, "r2SCAN": {"vacuum_step_hafnia_less_silica_eV": -1.197, "slab_gap_eV": 2.887, "highest_filled_state_shares": {"Si": 0.0, "O": 0.94, "Hf": 0.05, "Sn": 0.01, "Mo": 0.0}, "lowest_empty_state_shares": {"Si": 0.01, "O": 0.49, "Hf": 0.03, "Sn": 0.2, "Mo": 0.28}, "threshold_shift_V": -0.283, "largest_force_left_eV_per_angstrom": 0.116, "dopants": {"Mo": {"effective_coordination_number": 3.59, "oxygen_bond_angstrom": 1.764, "share_of_its_oxygens_on_Si": 0.0, "share_of_its_oxygens_on_Hf": 0.44}, "Sn": {"effective_coordination_number": 5.29, "oxygen_bond_angstrom": 2.042, "share_of_its_oxygens_on_Si": 0.21, "share_of_its_oxygens_on_Hf": 0.68}}, "Si_O_Si_bridges": 45, "oxygens_on_one_Si": 6, "O_O_bonds": 0}, "structure_from_the_learned_potentials": {"cell_angstrom": [10.5, 10.5, 30.0], "elements": "Si O Si O O O O O O Si O O Si O O O Si O O O Si O O O Si O O O O O Si O Si Si Si Si Si Si O O O O O Si Si O O O Si O O Si O Si Si O O Si O Si O O O O Si O O O O O Si O O Hf O O O O O O O O Hf Hf O Hf O O Hf O O O O O O O O O Hf Hf Hf Hf Hf Hf Hf O Hf O O O O O Hf Hf Hf Hf O O O Hf O O O Hf O O O Hf O O O O O Hf Hf O O O O Hf O Hf O O O O Sn Sn O O O O O O Mo Sn O O O Sn O O Mo Sn O O O O O Sn", "tags": "00101001100001000111111100000101000011100011011011010110011001000110111021122122111211212121211222121211122111121121221122221122221212211212122111111111111111111111111111", "positions_angstrom": [[4.132, 8.754, 6.083], [2.688, 8.373, 5.382], [9.314, 10.064, 13.201], [7.721, 10.191, 6.445], [9.038, 8.644, 12.462], [3.812, 10.216, 6.691], [1.936, 1.716, 6.202], [3.84, 3.309, 10.128], [3.311, 9.138, 12.258], [5.612, 3.394, 6.795], [0.353, 2.418, 8.292], [10.269, 0.332, 6.798], [8.254, 7.881, 8.619], [9.34, 2.805, 10.46], [8.756, 3.938, 8.054], [3.432, 5.638, 8.502], [9.342, 2.672, 8.885], [1.72, 2.126, 10.826], [1.961, 6.989, 12.286], [6.155, 2.725, 11.099], [3.347, 7.636, 11.772], [5.768, 5.208, 10.47], [8.143, 3.358, 12.634], [1.289, 6.192, 9.921], [0.407, 1.832, 6.753], [3.043, 1.366, 8.471], [9.001, 9.326, 8.602], [4.945, 4.82, 6.372], [0.233, 7.231, 5.703], [0.298, 10.327, 13.755], [9.237, 6.753, 6.142], [3.413, 7.735, 10.14], [8.638, 3.799, 6.427], [2.546, 6.866, 9.126], [3.883, 5.871, 6.947], [1.753, 7.31, 6.229], [0.973, 5.982, 11.498], [6.548, 3.156, 12.635], [3.908, 0.769, 10.876], [9.83, 2.774, 5.926], [2.514, 5.866, 6.051], [5.71, 3.415, 8.4], [0.027, 2.498, 12.788], [1.488, 2.933, 12.222], [7.04, 8.724, 6.225], [5.793, 4.537, 12.993], [8.248, 10.2, 14.483], [8.46, 1.379, 8.407], [5.401, 3.692, 9.978], [8.791, 0.737, 12.162], [4.424, 7.41, 6.971], [8.618, 7.263, 11.697], [5.634, 8.903, 5.421], [5.883, 5.836, 11.994], [9.159, 2.308, 11.978], [9.16, 6.843, 7.764], [8.917, 5.226, 5.714], [3.108, 1.866, 10.018], [8.169, 7.464, 10.149], [3.354, 1.25, 6.903], [6.888, 8.104, 7.747], [9.909, 6.274, 11.781], [7.098, 3.296, 6.13], [4.581, 2.198, 6.391], [8.854, 0.055, 7.557], [1.431, 4.508, 11.959], [5.913, 9.99, 12.001], [1.863, 7.658, 7.848], [7.294, 6.562, 12.307], [4.63, 6.797, 12.279], [4.317, 10.39, 12.159], [8.114, 7.74, 5.479], [9.132, 1.604, 24.564], [9.558, 10.347, 20.487], [8.057, 5.075, 21.004], [6.323, 1.602, 24.614], [9.133, 5.107, 24.562], [3.282, 9.441, 18.622], [1.393, 3.353, 22.803], [3.888, 8.603, 24.565], [6.958, 8.406, 17.152], [5.304, 6.11, 16.012], [1.617, 8.581, 19.283], [10.427, 10.351, 24.191], [8.177, 3.655, 18.854], [4.104, 3.364, 20.453], [3.883, 1.609, 24.56], [5.25, 5.09, 20.805], [7.76, 1.604, 23.091], [5.323, 1.601, 20.703], [3.924, 6.852, 22.606], [2.676, 6.738, 18.972], [9.138, 8.605, 24.565], [5.675, 3.429, 18.979], [4.168, 8.726, 16.314], [3.88, 5.107, 24.566], [6.322, 5.102, 24.616], [3.918, 3.36, 22.605], [4.014, 0.296, 17.048], [5.177, 6.853, 24.191], [4.146, 10.405, 20.336], [2.511, 5.105, 23.089], [9.417, 3.349, 20.496], [9.403, 6.898, 20.489], [4.092, 6.799, 20.484], [6.643, 3.354, 22.802], [10.43, 6.854, 24.187], [0.679, 10.424, 19.068], [0.176, 7.164, 18.692], [8.035, 1.639, 20.791], [6.194, 0.198, 15.934], [9.169, 3.352, 22.608], [1.394, 5.186, 18.986], [9.422, 3.455, 16.988], [7.76, 5.104, 23.091], [6.74, 1.69, 19.244], [9.172, 10.352, 22.607], [1.073, 5.104, 24.612], [2.732, 8.609, 20.963], [6.744, 8.511, 19.311], [1.072, 1.602, 24.618], [6.329, 8.605, 24.617], [6.646, 10.353, 22.799], [5.172, 3.354, 24.189], [2.76, 5.139, 20.974], [6.357, 2.063, 13.856], [6.648, 6.855, 22.804], [5.18, 10.352, 24.189], [1.396, 10.354, 22.803], [3.922, 10.35, 22.608], [0.059, 8.595, 20.749], [9.172, 6.855, 22.605], [5.733, 10.433, 18.769], [2.515, 8.605, 23.091], [2.509, 1.604, 23.092], [3.458, 1.283, 18.742], [8.035, 6.76, 19.032], [1.399, 6.855, 22.797], [5.542, 6.782, 18.939], [10.423, 3.352, 24.191], [8.017, 8.572, 20.938], [7.764, 8.604, 23.092], [1.079, 8.602, 24.614], [5.253, 8.646, 20.646], [2.755, 1.589, 21.011], [9.181, 6.532, 15.472], [8.112, 10.107, 16.74], [6.444, 2.467, 15.881], [0.048, 1.648, 20.831], [2.365, 2.424, 13.486], [7.737, 3.911, 15.991], [2.575, 3.579, 19.039], [10.422, 2.296, 15.783], [1.307, 7.294, 15.93], [10.274, 7.134, 16.625], [1.247, 1.305, 14.711], [0.042, 5.117, 20.451], [2.329, 0.541, 16.12], [6.142, 8.283, 14.372], [6.744, 5.149, 19.396], [4.303, 0.421, 13.703], [7.901, 1.594, 17.225], [5.602, 7.771, 15.988], [1.566, 1.735, 19.335], [0.097, 5.128, 17.279], [9.724, 8.945, 16.742], [4.727, 2.184, 16.651], [8.267, 10.103, 18.883], [0.082, 2.965, 18.704], [6.237, 10.34, 13.931]]}, "structure_after_r2SCAN": {"cell_angstrom": [10.5, 10.5, 30.0], "elements": "Si O Si O O O O O O Si O O Si O O O Si O O O Si O O O Si O O O O O Si O Si Si Si Si Si Si O O O O O Si Si O O O Si O O Si O Si Si O O Si O Si O O O O Si O O O O O Si O O Hf O O O O O O O O Hf Hf O Hf O O Hf O O O O O O O O O Hf Hf Hf Hf Hf Hf Hf O Hf O O O O O Hf Hf Hf Hf O O O Hf O O O Hf O O O Hf O O O O O Hf Hf O O O O Hf O Hf O O O O Sn Sn O O O O O O Mo Sn O O O Sn O O Mo Sn O O O O O Sn", "tags": "00101001100001000111111100000101000011100011011011010110011001000110111021122122111211212121211222121211122111121121221122221122221212211212122111111111111111111111111111", "positions_angstrom": [[4.132, 8.754, 6.083], [2.688, 8.373, 5.382], [9.228, 10.076, 13.155], [7.721, 10.191, 6.445], [8.96, 8.65, 12.436], [3.812, 10.216, 6.691], [1.936, 1.716, 6.202], [3.817, 3.319, 10.131], [3.226, 9.139, 12.24], [5.612, 3.394, 6.795], [0.353, 2.418, 8.292], [10.269, 0.332, 6.798], [8.254, 7.881, 8.619], [9.328, 2.84, 10.455], [8.756, 3.938, 8.054], [3.432, 5.638, 8.502], [9.342, 2.672, 8.885], [1.686, 2.124, 10.804], [1.948, 6.956, 12.29], [6.156, 2.739, 11.048], [3.315, 7.634, 11.772], [5.725, 5.226, 10.454], [8.109, 3.361, 12.627], [1.279, 6.207, 9.914], [0.407, 1.832, 6.753], [3.043, 1.366, 8.471], [9.001, 9.326, 8.602], [4.945, 4.82, 6.372], [0.233, 7.231, 5.703], [0.204, 10.345, 13.714], [9.237, 6.753, 6.142], [3.409, 7.73, 10.143], [8.638, 3.799, 6.427], [2.546, 6.866, 9.126], [3.883, 5.871, 6.947], [1.753, 7.31, 6.229], [0.943, 5.986, 11.482], [6.513, 3.163, 12.586], [3.865, 0.774, 10.866], [9.83, 2.774, 5.926], [2.514, 5.866, 6.051], [5.71, 3.415, 8.4], [-0.018, 2.478, 12.767], [1.445, 2.933, 12.193], [7.04, 8.724, 6.225], [5.743, 4.53, 12.961], [8.155, 10.233, 14.419], [8.46, 1.379, 8.407], [5.375, 3.708, 9.958], [8.721, 0.745, 12.1], [4.424, 7.41, 6.971], [8.58, 7.256, 11.685], [5.634, 8.903, 5.421], [5.846, 5.841, 11.982], [9.11, 2.309, 11.953], [9.16, 6.843, 7.764], [8.917, 5.226, 5.714], [3.082, 1.877, 10.009], [8.141, 7.45, 10.14], [3.354, 1.25, 6.903], [6.888, 8.104, 7.747], [9.885, 6.294, 11.775], [7.098, 3.296, 6.13], [4.581, 2.198, 6.391], [8.854, 0.055, 7.557], [1.356, 4.498, 11.921], [5.831, 9.948, 11.962], [1.863, 7.658, 7.848], [7.266, 6.543, 12.299], [4.607, 6.814, 12.285], [4.246, 10.378, 12.137], [8.114, 7.74, 5.479], [8.83, 1.786, 24.448], [9.294, 10.522, 20.399], [7.758, 5.23, 20.885], [6.021, 1.783, 24.498], [8.831, 5.288, 24.446], [3.033, 9.55, 18.516], [1.091, 3.534, 22.687], [3.586, 8.784, 24.449], [6.784, 8.559, 17.115], [5.154, 6.142, 16.022], [1.324, 8.746, 19.145], [10.125, 10.532, 24.075], [7.876, 3.835, 18.709], [3.812, 3.571, 20.354], [3.581, 1.79, 24.444], [4.957, 5.306, 20.696], [7.458, 1.785, 22.975], [5.023, 1.786, 20.577], [3.622, 7.034, 22.489], [2.388, 6.902, 18.86], [8.837, 8.786, 24.449], [5.369, 3.644, 18.903], [4.054, 8.779, 16.264], [3.578, 5.288, 24.45], [6.02, 5.284, 24.5], [3.616, 3.541, 22.489], [3.829, 0.343, 16.982], [4.875, 7.035, 24.075], [3.848, 10.573, 20.24], [2.21, 5.286, 22.973], [9.113, 3.512, 20.378], [9.134, 7.065, 20.39], [3.802, 7.0, 20.366], [6.341, 3.535, 22.686], [10.128, 7.035, 24.071], [0.409, 10.597, 18.968], [-0.095, 7.31, 18.536], [7.736, 1.825, 20.637], [6.099, 0.286, 15.851], [8.867, 3.534, 22.492], [1.119, 5.347, 18.87], [9.185, 3.552, 16.858], [7.458, 5.285, 22.975], [6.41, 1.904, 19.113], [8.87, 10.533, 22.491], [0.771, 5.285, 24.496], [2.429, 8.802, 20.838], [6.476, 8.703, 19.246], [0.771, 1.784, 24.502], [6.027, 8.786, 24.501], [6.344, 10.534, 22.683], [4.87, 3.535, 24.073], [2.456, 5.32, 20.846], [6.274, 2.045, 13.756], [6.346, 7.036, 22.688], [4.878, 10.533, 24.073], [1.094, 10.535, 22.687], [3.621, 10.532, 22.492], [-0.217, 8.753, 20.617], [8.871, 7.036, 22.489], [5.467, 10.589, 18.678], [2.213, 8.786, 22.975], [2.207, 1.785, 22.976], [3.153, 1.398, 18.615], [7.763, 6.938, 18.952], [1.097, 7.037, 22.681], [5.269, 6.986, 18.822], [10.121, 3.534, 24.075], [7.743, 8.748, 20.848], [7.463, 8.785, 22.976], [0.778, 8.783, 24.498], [4.964, 8.824, 20.561], [2.469, 1.772, 20.892], [8.438, 6.688, 15.717], [7.971, 10.229, 16.706], [6.282, 2.486, 15.757], [-0.232, 1.827, 20.731], [2.298, 2.438, 13.474], [7.544, 3.953, 15.786], [2.299, 3.74, 18.922], [10.266, 2.379, 15.718], [0.628, 7.199, 15.425], [9.849, 7.2, 16.52], [1.074, 1.37, 14.645], [-0.259, 5.284, 20.309], [2.169, 0.597, 16.026], [6.04, 8.285, 14.358], [6.461, 5.342, 19.277], [4.242, 0.413, 13.676], [7.764, 1.717, 17.153], [5.485, 7.798, 15.978], [1.293, 1.899, 19.219], [-0.186, 5.249, 17.162], [9.574, 9.085, 16.656], [4.643, 2.232, 16.701], [8.032, 10.217, 18.801], [-0.202, 3.115, 18.608], [6.166, 10.314, 13.879]]}, "run_times": ["melt and quench of 2 cells with the learned potential PET-MAD, 64 runs (170 atoms): 3,435 to 5,877 s each on 4 vCPUs (AMD EPYC, Intel Xeon).", "r²SCAN relaxation, 128 runs (170 atoms): 149 to 1,060 s each on 16 vCPUs (AMD EPYC, Intel Xeon).", "HSE06 single point, 3 runs (170 atoms): 478 to 799 s each on 16 vCPUs (AMD EPYC, Intel Xeon)."]}